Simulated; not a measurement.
{"formula": "YSbSe3", "space_group": "P2_1/m", "property": "dielectric response", "method": {"name": "r²SCAN perturbation theory for the field, and r²SCAN+rVV10 finite displacements for the vibrations, at 0 K", "program": "dft", "known_error": "In our tests against measurements, in r²SCAN, electronic permittivities of main-group and closed-shell compounds were typically 4% too high (65 crystals), and static ones under 20 were 4% off (85, mostly measured at room temperature)."}, "notes": ["In our tests on crystals that have gaps under 1.5 eV and no Pb or Bi, the electronic permittivity was up to 40% off.", "The indices and the reflectance, at normal incidence, hold well below the gap and above the vibrations, and the polarisability is by Clausius and Mossotti's relation. A single permittivity is a mean over directions, and the single index and the reflectance follow from the mean electronic permittivity. The principal indices are listed lowest first, and the birefringence is their spread.", "Tensors have x along a and y in the plane of a and b, and a Born tensor is that of the atom at its site's listed position, with a row for each direction of the field. An element's sites are numbered in the structure's order.", "The listed frequencies are harmonic, at Γ and transverse, with each degenerate set given once. Stability away from Γ wasn't calculated.", "The values leave out spin–orbit coupling.", "The remaining notes are on the crystal's structure and ground state.", "Without spin–orbit coupling, a narrow gap in r²SCAN+rVV10 of a compound of Sb, Te, Hg or Tl can be too wide as well as too narrow."], "caution": "Some of these results are doubtful; see the notes after them.", "structure": {"cell": {"a": 7.237, "b": 4.044, "c": 9.69, "beta": 90.37}, "sites": [["Y", "2e", 0.0745, 0.25, 0.1839], ["Sb", "2e", 0.4128, 0.25, 0.7979], ["Se", "2e", 0.1, 0.25, 0.6569], ["Se", "2e", 0.4211, 0.25, 0.3424], ["Se", "2e", 0.7718, 0.25, 0.9921]], "relaxed_in": "r²SCAN+rVV10", "starting_structure": "a calculated one from the Alexandria database"}, "values": {"static_permittivity": 18.5, "electronic_permittivity": 8.58, "ionic_permittivity": 9.89, "refractive_index": 2.93, "principal_refractive_indices": [2.558, 3.026, 3.169], "birefringence": 0.61, "reflectance_below_the_gap": 0.241, "electronic_polarisability_Å3_per_formula_unit": 24.3, "static_permittivity_tensor": [[19.5, 0, -0.71], [0, 27.8, 0], [-0.71, 0, 8.1]], "electronic_permittivity_tensor": [[9.11, 0, -0.33], [0, 10.0, 0], [-0.33, 0, 6.59]], "born_charges_e": [{"site": "Y", "mean": 3.47, "tensor": [[4.36, 0, -0.26], [0, 3.87, 0], [-0.27, 0, 2.18]]}, {"site": "Sb", "mean": 3.82, "tensor": [[4.27, 0, 0.29], [0, 5.34, 0], [0.12, 0, 1.85]]}, {"site": "Se1", "mean": -2.19, "tensor": [[-3.28, 0, 0.05], [0, -2.1, 0], [-0.13, 0, -1.2]]}, {"site": "Se2", "mean": -2.22, "tensor": [[-2.25, 0, -0.12], [0, -3.83, 0], [0.14, 0, -0.58]]}, {"site": "Se3", "mean": -2.88, "tensor": [[-3.1, 0, 0.04], [0, -3.29, 0], [0.14, 0, -2.25]]}], "infrared_active_frequencies_cm-1": [68, 73, 103, 114, 129, 139, 155, 158, 163, 180, 204, 213], "permittivity_that_each_adds": [1.13, 0.06, 0.57, 2.51, 0.1, 0.79, 0.94, 1.51, 1.77, 0.09, 0.26, 0.18], "other_optical_frequencies_cm-1": [49, 54, 60, 68, 87, 100, 124, 132, 137, 151, 160, 162, 172, 198, 219], "highest_polar_longitudinal_frequency_cm-1": 230}, "ground_state": {"method": "r²SCAN+rVV10", "program": "dft", "energy_above_hull_meV_per_atom": 30, "magnetic_order": "none"}, "notes_on_the_results": {"notes": ["Light that passes straight through the layers has indices of 3.016 and 3.169, which differ by 0.153. The least direct gap is only 1.44 eV in r²SCAN+rVV10, whose gaps are usually too narrow, so the electronic permittivity and the figures that grow with it may be too large. In our tests r²SCAN's ε∞ was 7% above measurement in GaAs, but 29% in Cu₂O, whose band edge has d states.", "For a field straight across the layers the static permittivity is 8.10. Of the 9.89 that the ions add to the mean permittivity, 2.51 comes from the vibration at 114 cm⁻¹ (kinetic energy 86% Se and 13% Sb), 1.77 from that at 163 cm⁻¹ (69% Se, 19% Y and 12% Sb) and 1.51 from that at 158 cm⁻¹ (58% Y and 42% Se). The lowest vibration that adds 0.1 or more is at 68 cm⁻¹ (47% Sb, 33% Se and 21% Y), and adds 1.13. The polar vibrations' mean frequency, weighted by what each adds and taken over inverse squares, is 117 cm⁻¹.", "The lowest optical vibration's kinetic energy is 65% Sb and 30% Se, and the highest one's 43% Se, 31% Y and 27% Sb.", "The structure's symmetry forbids piezoelectricity."]}, "run_times": {"this_property": ["r²SCAN+rVV10 finite-difference Γ-point phonons with their ground state (10 atoms, 96 k-points): 2.3 min on 16 vCPUs (Intel Xeon).", "r²SCAN DFPT permittivity and Born charges with their ground state (10 atoms, 96 k-points, further k-points of its own for the field's response): 2.0 min on 4 vCPUs (Intel Xeon 6975P-C).", "Together these used 46 vCPU-minutes."]}}